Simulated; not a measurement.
{"formula": "LaCoC2", "space_group": "Cc", "property": "Raman spectrum", "method": {"name": "harmonic modes at Γ, from force constants by perturbation theory in r²SCAN", "program": "The DFT code, with our own scripts for the modes and their symmetries", "known_error": "In our tests on 8 metals, half of 23 measured Raman lines were met within 2.1%, but three were 13 to 15% off."}, "notes": ["Only a few kinds of bond are examined in naming a mode's motion, so it may also stretch others.", "The lines' areas aren't calculated.", "The k-points can move a metal's low modes far: in our tests a denser mesh raised one by half in one metal, and made a large imaginary one real in another."], "caution": "Some of these results are doubtful; see the notes after them.", "values": {"lines_allowed_by_symmetry": 21, "strongest_line_cm-1": null, "strongest_line_percent_of_area": null, "strongest_line_efficiency_1e-9_per_cm_per_sr": null, "total_efficiency_1e-9_per_cm_per_sr": null, "lines": [{"frequency_cm-1": 103, "symmetry": "A″", "kinetic_energy_and_motion": "La 98%"}, {"frequency_cm-1": 104, "symmetry": "A′", "kinetic_energy_and_motion": "La 97%"}, {"frequency_cm-1": 150, "symmetry": "A″", "kinetic_energy_and_motion": "Co 65%, La 23%"}, {"frequency_cm-1": 155, "symmetry": "A′", "kinetic_energy_and_motion": "Co 68%, La 20%"}, {"frequency_cm-1": 158, "symmetry": "A″", "kinetic_energy_and_motion": "La 96%"}, {"frequency_cm-1": 165, "symmetry": "A′", "kinetic_energy_and_motion": "Co 53%, La 38%"}, {"frequency_cm-1": 173, "symmetry": "A″", "kinetic_energy_and_motion": "Co 83%, La 15%"}, {"frequency_cm-1": 174, "symmetry": "A′", "kinetic_energy_and_motion": "Co 81%, La 16%"}, {"frequency_cm-1": 269, "symmetry": "A″", "kinetic_energy_and_motion": "Co 98%"}, {"frequency_cm-1": 384, "symmetry": "A′", "kinetic_energy_and_motion": "C 94%; shifts C₂ groups"}, {"frequency_cm-1": 392, "symmetry": "A″", "kinetic_energy_and_motion": "C 95%; shifts C₂ groups"}, {"frequency_cm-1": 454, "symmetry": "A′", "kinetic_energy_and_motion": "C 87%; shifts C₂ groups"}, {"frequency_cm-1": 468, "symmetry": "A″", "kinetic_energy_and_motion": "C 83%, Co 16%; shifts C₂ groups"}, {"frequency_cm-1": 481, "symmetry": "A′", "kinetic_energy_and_motion": "C 82%, Co 18%; shifts C₂ groups"}, {"frequency_cm-1": 485, "symmetry": "A″", "kinetic_energy_and_motion": "C 97%; turns C₂ groups"}, {"frequency_cm-1": 505, "symmetry": "A′", "kinetic_energy_and_motion": "C 91%; turns C₂ groups"}, {"frequency_cm-1": 517, "symmetry": "A″", "kinetic_energy_and_motion": "C 99%; shifts C₂ groups"}, {"frequency_cm-1": 560, "symmetry": "A′", "kinetic_energy_and_motion": "C 98%; turns C₂ groups"}, {"frequency_cm-1": 565, "symmetry": "A″", "kinetic_energy_and_motion": "C 99%; turns C₂ groups"}, {"frequency_cm-1": 1314, "symmetry": "A″", "kinetic_energy_and_motion": "C 100%; stretches C–C"}, {"frequency_cm-1": 1347, "symmetry": "A′", "kinetic_energy_and_motion": "C 100%; stretches C–C"}], "optical_modes_by_where_symmetry_allows_them": {"Raman and infrared": "10A′ + 11A″"}}, "structure": {"cell": {"a": 5.464, "b": 5.465, "c": 7.403, "beta": 102.31}, "sites": [["La", "4a", 0, 0.075, 0], ["Co", "4a", 0.0582, 0.4271, 0.6934], ["C", "4a", 0.332, 0.1773, 0.7717], ["C", "4a", 0.4836, 0.0765, 0.9238]], "relaxed_in": "r²SCAN", "starting_structure": "a calculated one from the Materials Project"}, "ground_state": {"method": "r²SCAN", "program": "dft", "energy_above_hull_meV_per_atom": 0, "magnetic_order": "none"}, "notes_on_the_results": {"notes": ["In r²SCAN the crystal has no gap, so any laser would be in resonance.", "A separate calculation of its harmonic spectrum, by frozen waves, found no imaginary mode at its own wavevectors.", "The remaining notes are on the crystal's structure and ground state.", "The ground state's bands, in r²SCAN, touch or overlap only slightly, and that functional can close a real gap."]}, "run_times": {"this_property": ["r²SCAN DFPT Γ-point phonons with their ground state (8 atoms, 845 k-points): 23 min on 16 vCPUs (AMD EPYC)."]}}